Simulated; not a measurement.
{"compound": "Ga(C4H11N)H3", "formula": "C4H14GaN", "g_per_mol": 145.9, "ligands_with_charges_guessed_from_their_bond_lengths": {"C4H11N": "CC(C)(C)N, bound by 1 N", "H": "[H-], bound by 1 H"}, "crystal": "The start is a measured structure (at 220 K, Marchant et al., 2005, doi:10.1039/b508057f; COD 7000100). As it's used here, it's in Pnma and is made of molecules, with 4 C4H14GaN in a primitive cell.", "method": "Plane-wave PAW DFT in VASP 6.6.1, at 520 eV, without spin–orbit coupling. rev-vdW-DF2 relaxed the crystal, with its cell and in its starting symmetry unless a mode at Γ proved clearly unstable, and the free molecule. r²SCAN-D4, r²SCAN+rVV10 and, in all but the dearest crystals, PBE0-D4 are single points on those structures. The compound is taken to stay this crystal and to evaporate whole: melting, other crystal forms, the loss of a ligand and decomposition weren't calculated, so a value doesn't show that it can be sublimed. Each molecule is in a cube that keeps it over 9 Å from its images, with a dipole correction. The crystal's k-mesh is 3×2×1 for its energies, in a primitive cell of 5.9×7.8×16.3 Å. PBE0's exact exchange is cut off at 7 Å in both phases. No larger or smaller molecule was tried in the vapour. Its vibrations weren't calculated, so it has no vapour pressure, and the crystal's stability is untested.", "known_errors": ["In a check against measurements, rev-vdW-DF2 met our marks for enthalpies and temperatures, but missed our mark for changes between like compounds. They're mostly halides, carbonyls, cyclopentadienyls and β-diketonates, with no amide or alkoxide. Some vibrations, single points and gases' shapes were redone after its first scores.", "On 69 measured crystals the enthalpy's mean error was 13% in rev-vdW-DF2, 13% in r²SCAN-D4, 19% in r²SCAN+rVV10 and 11% in PBE0-D4, with biases of +8%, +3%, +17% and +3%. Part of that is the measurements', as two of one compound differ by 13% on average, in the 39 that have several. In rev-vdW-DF2 the change between 92 like pairs was off by 14 kJ/mol (81% of its mean size), with the right sign in 40 of the 53 changes of 10 kJ/mol or more.", "On 29, the kelvins at which a measured pressure is reached were off by 8%, 12%, 8% and 12%, in that order of methods, and the pressures by a mean 1.0, 1.6, 1.0 and 1.7 powers of ten. For the 16 metal-organics, hypothetical packings included, log10 of the calculated pressure over the measured one averaged +1.2, +1.9, +0.1 and +2.4, and 9 M(acac)3's entropies of sublimation were 12 to 20% too high, which r²SCAN+rVV10's high enthalpies offset.", "Hypothetical packings were off by 24% in 25 enthalpies and 15% in 6 temperatures, in rev-vdW-DF2. The worst temperature, ZrBr4's, was off by -44%.", "A second DFT program, our DFT code, repeated 44 early crystals' static energies on the same structures. It differed by a mean 1.5% in r²SCAN+rVV10, but was always lower in rev-vdW-DF2: by 4 to 7% for compounds with carbon, and by up to 18% for halides.", "In small crystals, 680 eV (six tested) or finer grids (five) moved the static energies by 0.6% at most. Another 3 Å on the least vacuum and the mesh's least repeat (eleven) moved them by up to 0.3%, or 2% in SbI3. A larger cell for the vibrations moved six crystals' entropies by up to 1.6%, and their lowest optical modes by up to 7%, but in 39 whose first cell had forces of over 0.04 eV/Å it moved the entropy by up to 6%, and in 17 of those a low mode by 10 to 58%. ", "For a random 30 early molecules of over 35 atoms, a longer search of the gas's shapes, from another seed, gained at most 0.6 kJ/mol (0.3% of the static energy). "], "spin": {"net_unpaired_electrons": "0", "about": "No other spin of the crystal's own molecule was calculated."}, "sublimation": [{"change": "Ga(C4H11N)H3, crystal → Ga(C4H11N)H3, gas", "static_energy_kJ_per_mol": {"rev-vdW-DF2": 82.8, "r²SCAN-D4": 79.9, "r²SCAN+rVV10": 84.3, "PBE0-D4": 85.1, "range": "5.2 kJ/mol, 6% of their mean size"}, "enthalpy_at_298_K_kJ_per_mol_guessed_as_2RT_less": {"rev-vdW-DF2": 77.9, "r²SCAN-D4": 74.9, "r²SCAN+rVV10": 79.4, "PBE0-D4": 80.1, "range": "5.2 kJ/mol, 7% of their mean size"}}], "parts_of_the_first_static_energy_kJ_per_mol": {"parting_the_rigid_molecules_in_rev-vdW-DF2": 88.3, "their_relaxing_in_the_gas_in_rev-vdW-DF2": -5.4, "the_D4_term_of_r²SCAN-D4": 32.9, "the_D4_term_of_PBE0-D4": 57.4}, "in_rev-vdW-DF2": {"mean_bonds_Å": {"measured": {"Ga–N": 2.058}, "relaxed_crystal": {"Ga–N": 2.094}, "gas": {"Ga–N": 2.163}}, "crystal": {"density_g_per_cm3": 1.299, "short_contacts_between_molecules_Å": {"H···H": 2.2, "C···H": 3.01, "N···H": 3.09, "Ga···N": 4.18}, "space_group": "Pnma", "hall_symbol": "-P 2ac 2n", "cell_Å_and_degrees": [16.339, 7.802, 5.851, 90.0, 90.0, 90.0], "fractional_sites": "Ga 0.7856 0.2500 0.3468; N 0.6938 0.2500 0.0972; C 0.5887 0.0886 0.3079; C 0.5517 0.2500 0.9514; C 0.6048 0.2500 0.1671; H 0.5237 0.0853 0.3574; H 0.6261 0.0861 0.4643; H 0.6020 0.9722 0.2077; H 0.5637 0.3647 0.8470; H 0.4864 0.2500 0.9996; H 0.7036 0.3552 0.9935; H 0.7419 0.2500 0.5872; H 0.8326 0.4217 0.2877"}, "gas": {"Ga(C4H11N)H3": {"search": "The learned potential OrbMol-v2 relaxed 16 shaken starts, with any groups turned, and no other isomer tried. DFT relaxed the shape that it has in the crystal's start, and the potential's lowest. The second ended lower, by 0.4 kJ/mol.", "ligand_atoms_at_bonding_distance": "Ga has 3 H and 1 N", "dipole_D": 5.21, "structure_Å": "Ga -1.188 0.491 -0.968; N 0.391 -0.796 -0.238; C 0.271 -0.601 2.200; C 2.361 -1.471 1.102; C 1.724 0.952 0.848; C 1.198 -0.477 0.991; H -0.586 0.081 2.108; H 0.820 -0.356 3.120; H -0.111 -1.631 2.301; H 2.961 -1.264 2.000; H 1.992 -2.506 1.173; H 3.028 -1.398 0.227; H 2.348 1.057 -0.054; H 0.895 1.671 0.779; H 2.341 1.211 1.721; H -0.033 -1.724 -0.132; H 1.023 -0.864 -1.044; H -2.037 -0.657 -1.633; H -0.328 1.405 -1.917; H -1.746 1.137 0.351"}}}, "run_times": ["r²SCAN single point on a molecule, to choose its spin, in VASP (20 atoms): 49 s on 16 vCPUs (AMD EPYC).", "rev-vdW-DF2 relaxation of a crystal and its cell in VASP (80 atoms): 299 s on 16 vCPUs (AMD EPYC).", "single points on a crystal, up to r²SCAN+rVV10, in VASP (80 atoms): 240 s on 16 vCPUs (AMD EPYC).", "single points on a crystal, up to PBE0, in VASP (80 atoms): 702 s on 16 vCPUs (AMD EPYC).", "rev-vdW-DF2 single point on a molecule in its crystal's shape, in VASP (20 atoms): 345 s on 16 vCPUs (AMD EPYC).", "a search of a molecule's shapes, with the learned potential OrbMol-v2 (20 atoms): 26 s on 8 vCPUs (AMD EPYC).", "rev-vdW-DF2 relaxation of a molecule in VASP, 2 runs (20 atoms): 140 to 317 s each on 16 vCPUs (AMD EPYC).", "single points on a molecule, up to r²SCAN+rVV10, in VASP (20 atoms): 228 s on 16 vCPUs (AMD EPYC).", "single points on a molecule, up to PBE0, in VASP (20 atoms): 110 s on 16 vCPUs (AMD EPYC)."]}